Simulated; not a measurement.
{"film": "hydrogenated amorphous silicon carbide (SiC:H) with 42% H", "gas": "Ne", "method": "Plane-wave PAW DFT in VASP 6.6.1, at Γ, in fixed periodic cells with one neutral molecule or atom of the gas. The learned potential PET-MAD-S 1.6, with D3, proposed the sites and paths, and chose the optimiser's steps. Any structure here was then relaxed on r²SCAN+rVV10's own forces, with a cutoff of 400 eV and VASP's standard PAW datasets for most non-metals. Those settings also gave the vibrations, and leave multiple bonds such as N₂'s about 1% too long. Energies are single points at those structures, with more accurate datasets and a cutoff of 600 eV, in r²SCAN+rVV10, rev-vdW-DF2, PBE0-D3(BJ) and r²SCAN. The last lacks long-range dispersion, and any of them may prefer another site or path than the first's. Spin is assumed to be absent. Energies have no zero-point or thermal term, unless they say so.", "cells": "The film is modelled by 5 periodic cells, with no surface, which were chosen from 12 for a low energy and a wide gap. Each was built from chosen groups, with no dangling bond, by Wooten, Winer and Weaire's bond switching on our own rough springs, at a chosen 1.95 g/cm³, so its chemistry is assumed, and a deposited film has more defects. The learned potential PET-MAD-S 1.6 then relaxed each, with or without a brief anneal, and kept whichever of 70 or more local disturbances lowered it, and r²SCAN+rVV10 relaxed it to zero stress. This case tried 5 of them, with their atoms relaxed again in VASP.", "check_against_measurements": "This case has no verdict of its own. r²SCAN+rVV10's medians, with zero-point energy, were compared with measurements by marks that were set beforehand. Plain, melt-quenched amorphous SiO₂ passes, against silica glass. For He, Ne, H₂, O₂, Ar and N₂ the barriers to diffusion are off by 0.11 eV (14%) on average, and the permeabilities, at 200 to 1,000 °C, by a factor of 5. With Kr too, the permeabilities' activation energies are off by 0.16 eV (19%). Ar's barriers are too high, and O₂'s and N₂'s too low. SiO₂ of ordinary density that was built by bond switching is too open: its permeabilities are about 30 times too high, and their activation energies just miss their mark of 25%. A looser set of four barriers to diffusion, whose real films may differ from these cells, is off by 44%, and misses its mark of 35%. He's in amorphous ZrSiO₄ is within 1%, and water's is too low by under 10% in SiO₂ and by about a quarter in porous SiCOH, but H₂'s in hydrogenated carbon is six times too high. Against membranes that probably have pores or defects, with no mark, the activation energies of He and H₂ in SiC:H are six to eight times too high, and in the most methylated SiCOH, He's is about 20% too high and CO₂'s a third of the measured one. So a deposited film may pass a gas far more easily than these cells do.", "known_errors": "These are of the barrier to permeation in r²SCAN+rVV10, with percentages of the values' mean size. A case's cells scatter by 0.42 eV (37%) on average, as a standard deviation, so a median of five is itself rough. In cells of 22 films, nearly all of light elements, eight k-points or single points in a second code (our DFT code) each moved it by under 0.01 eV (under 1%) on average. Relaxing at the final settings moved it by 0.02 eV (1%), mostly through one cell that fell by a fifth. In the learned potential, eight copies of the cell with one molecule lowered it by 0.04 eV (3%) on average, and by up to 0.12 eV, in the 20 that converged. A harder search from another seed gave the same value, to 0.03 eV, in 24 of 28 cells, a lower one in two, a higher one in one, and no path in one. ", "film_alone": {"atoms_in_a_cell": {"Si": 40, "C": 44, "H": 60}, "density_g_per_cm3": 1.96, "median_gap_at_Γ_eV": {"r²SCAN+rVV10": 3.07, "rev-vdW-DF2": 2.79, "PBE0-D3(BJ)": 4.47, "r²SCAN": 3.1}}, "definitions": "A cell's path is the lowest that was found on which the gas can go on without end, in any one direction, through the periodic film. A window is a narrow place between two voids, and a top is a maximum of the energy along a path. The barrier to permeation is the highest top's energy minus the free gas's, and is negative where the whole path lies below that. The barrier to diffusion is that top's energy minus the cell's lowest site's, for a gas that has come to equilibrium among the sites. The gas has to stay whole, with no new covalent bond, though it may bind to a metal's ion, and H₂O, NH₃, HF and H₂ to any cation. Nothing here includes pinholes, cracks, grain boundaries, pores wider than a cell or transport after a reaction, any of which can carry far more in a real film. The potential searched the windows, dropping any hop in which the gas reacts, and it alone shows that a path joins up. DFT converged those of its tops that could be the highest, and their rivals, and then relaxed to both sides of the highest. A ring is a loop of the film's bonds at that top. The gas is followed in straight lines from the top to the minima on both sides, and may cross the smallest ring well before or after the top, which counts only if that ring is still whole. A larger ring is also named if one was found around the gas at the top. A top's lowest vibration is taken for the one along the path, and is left out. The gas's vibrations are harmonic, with the film held. One whose force constant is negative or under 0.05 eV/Å² is listed as soft, and is raised to that wherever it's used. The film's strain energy is that of its atoms as they stand, with the gas taken away, minus the relaxed film's. Two of the film's atoms count as bonded up to 0.33 Å beyond their covalent radii's sum, but not a metal to a metal, Si or Ge, nor two cations that only share an edge. A bond is listed as broken or made only if their distance also changes by more than 0.5 Å.", "cells_with_a_value": 5, "median_barrier_to_permeation_eV": {"r²SCAN+rVV10": 0.86, "rev-vdW-DF2": 1.02, "PBE0-D3(BJ)": 0.89, "r²SCAN": 0.96}, "methods_with_dispersion_agree_on_that": {"on_the_sign": true, "spread_eV": 0.16, "as_a_percent_of_r²SCAN+rVV10's": 19}, "median_barrier_to_diffusion_eV": {"r²SCAN+rVV10": 0.99, "rev-vdW-DF2": 1.06, "PBE0-D3(BJ)": 0.92, "r²SCAN": 0.97}, "r²SCAN+rVV10's_medians_with_the_gas's_zero-point_energy_eV": {"permeation": 0.89, "diffusion": 1.01}, "rough_permeability": {"about": "By transition-state theory at each cell's highest top alone: (kT/h) × (q_top/q_gas) × exp(−E/kT) × L²/(3V) ÷ RT. E is the barrier to permeation with no zero-point energy, L the path's repeat and V the cell's volume. q_top is the partition function of the gas's vibrations there, less the lowest, and q_gas the free ideal gas's in a unit volume, both from the bottoms of their wells. Every method takes r²SCAN+rVV10's vibrations. For a dilute gas, the flux through a film is this times the difference in pressure, divided by the thickness. It leaves out other paths and tops, tunnelling, the film's own motion and any change in the film on heating. It's therefore uncertain by a power of ten at best, and by many where the barrier is high, the film is cold or the cells differ.", "median_log10_of_mol_per_m_s_Pa": {"25 °C": {"r²SCAN+rVV10": -28.8, "rev-vdW-DF2": -31.4, "PBE0-D3(BJ)": -29.3, "r²SCAN": -30.4}, "200 °C": {"r²SCAN+rVV10": -23.3, "rev-vdW-DF2": -24.9, "PBE0-D3(BJ)": -23.6, "r²SCAN": -24.3}, "400 °C": {"r²SCAN+rVV10": -20.4, "rev-vdW-DF2": -21.6, "PBE0-D3(BJ)": -20.7, "r²SCAN": -21.2}}, "r²SCAN+rVV10's_in_each_cell": {"25 °C": [-28.8, -30.9, -20.2, -29.4, -22.0], "200 °C": [-23.3, -24.7, -17.8, -23.7, -19.0], "400 °C": [-20.4, -21.5, -16.5, -20.7, -17.5]}}, "by_cell": {"cell 1": {"search": "The potential tried 73 windows and relaxed 30 hops among 20 sites, in 13,065 force calls. The path repeats after 10.9 Å. DFT was run at 3 of its 6 tops, and at 1 of rival paths.", "highest_top": {"energy_above_the_free_gas_eV": {"r²SCAN+rVV10": 0.86, "rev-vdW-DF2": 1.02, "PBE0-D3(BJ)": 0.89, "r²SCAN": 0.96}, "r²SCAN+rVV10": {"it_is": "a converged saddle", "zero-point_energy_above_the_free_gas's_eV": 0.03, "gas's_wavenumbers_per_cm": [160, 320], "nearest_contacts_Å": "Ne···H 2.01, Ne···H 2.08, Ne···H 2.20, Ne···H 2.26, Ne···C 2.61, Ne···Si 2.67", "gas's_Bader_charge": -0.05, "from_its_centre_to_the_untouched_film's_nearest_atom_Å": 1.62, "film's_largest_move_Å": "H 0.75", "film's_strain_energy_eV": 0.36, "film's_bonds_changed": "none", "film's_atoms_within_4_Å_of_that_centre": "H 0.63 -0.05 -1.91; H 0.09 -0.05 2.07; H -1.92 1.07 -0.05; H -0.48 -2.21 0.02; C 0.60 0.94 -2.36; Si -0.20 2.31 -1.32; C 0.23 -2.55 0.77; H 0.73 2.60 -0.19; H -2.08 -0.82 -1.57; Si 0.38 -1.48 2.29; C -1.96 1.97 -0.69; H 1.21 -2.58 0.28; H -2.26 -1.91 0.51; H 1.65 1.24 -2.50; H 1.41 1.92 2.22; H -2.92 -0.65 1.54; H 3.26 -0.86 0.28; H 0.71 -2.55 -2.31; C -2.74 -0.50 -2.40; C -3.00 -1.71 1.29; H -0.54 3.47 1.31; C 2.22 -1.65 2.69; H 0.23 0.92 3.75; Si -2.85 1.41 -2.28"}}, "barrier_to_diffusion_eV": {"r²SCAN+rVV10": 0.99, "rev-vdW-DF2": 1.06, "PBE0-D3(BJ)": 0.92, "r²SCAN": 0.97}, "the_step_across_that_top_in_r²SCAN+rVV10": {"gas's_move_Å": 3.0, "film's_largest_move_Å": 0.6, "smallest_ring_found_that_the_gas_passes_through": "Si₁₁C₁₁", "top_above_the_minima_on_its_two_sides,_at_the_relaxations'_settings_eV": [0.13, 0.66]}}, "cell 2": {"search": "The potential tried 71 windows and relaxed 10 hops among 21 sites, in 7,500 force calls. The path repeats after 10.9 Å. DFT was run at 1 of its 3 tops, and at 0 of rival paths.", "highest_top": {"energy_above_the_free_gas_eV": {"r²SCAN+rVV10": 0.98, "rev-vdW-DF2": 1.15, "PBE0-D3(BJ)": 1.04, "r²SCAN": 1.09}, "r²SCAN+rVV10": {"it_is": "a converged saddle", "zero-point_energy_above_the_free_gas's_eV": 0.03, "gas's_wavenumbers_per_cm": [210, 310], "nearest_contacts_Å": "Ne···H 1.95, Ne···H 2.07, Ne···H 2.20, Ne···H 2.26, Ne···C 2.47, Ne···Si 2.73", "gas's_Bader_charge": -0.06, "from_its_centre_to_the_untouched_film's_nearest_atom_Å": 1.52, "film's_largest_move_Å": "H 0.50", "film's_strain_energy_eV": 0.37, "film's_bonds_changed": "none", "film's_atoms_within_4_Å_of_that_centre": "H 1.83 -0.02 -0.67; H 0.51 0.99 1.75; H 0.21 -0.76 -2.05; H -1.53 -0.61 -1.54; C -2.25 -0.72 -0.73; Si -1.74 -2.04 0.53; H -0.16 -1.32 2.38; Si 2.82 0.72 0.11; Si -2.77 0.96 0.03; Si -0.52 1.95 2.15; H 0.28 -2.89 -0.57; C -1.20 -1.63 2.28; C -1.70 2.50 0.76; C 0.77 -0.81 -2.99; H 2.38 -1.03 1.94; H 1.81 -0.62 -2.73; H -1.37 2.34 -1.95; H 2.29 0.62 2.39; C -0.74 -3.28 -0.46; C 2.94 -0.10 1.85; H 1.88 2.61 1.45; C 2.53 2.50 0.58; Si -2.31 -0.19 2.81; H 2.16 3.12 -0.23; Si -1.53 3.40 -0.90; C -3.52 0.47 1.59; H 0.16 1.88 -3.50"}}, "barrier_to_diffusion_eV": {"r²SCAN+rVV10": 1.02, "rev-vdW-DF2": 1.08, "PBE0-D3(BJ)": 0.97, "r²SCAN": 1.02}, "the_step_across_that_top_in_r²SCAN+rVV10": {"gas's_move_Å": 4.4, "film's_largest_move_Å": 0.3, "smallest_ring_found_that_the_gas_passes_through": "Si₁₂C₁₂", "top_above_the_minima_on_its_two_sides,_at_the_relaxations'_settings_eV": [0.76, 1.02]}}, "cell 3": {"search": "The potential tried 71 windows and relaxed 17 hops among 17 sites, in 8,721 force calls. The path repeats after 11.3 Å. DFT was run at 1 of its 3 tops, and at 0 of rival paths.", "highest_top": {"energy_above_the_free_gas_eV": {"r²SCAN+rVV10": 0.36, "rev-vdW-DF2": 0.5, "PBE0-D3(BJ)": 0.42, "r²SCAN": 0.46}, "r²SCAN+rVV10": {"it_is": "a converged saddle", "zero-point_energy_above_the_free_gas's_eV": 0.02, "gas's_wavenumbers_per_cm": [150, 230], "nearest_contacts_Å": "Ne···H 2.03, Ne···H 2.12, Ne···H 2.12, Ne···H 2.21, Ne···H 2.49, Ne···H 2.50", "gas's_Bader_charge": -0.04, "from_its_centre_to_the_untouched_film's_nearest_atom_Å": 1.37, "film's_largest_move_Å": "H 1.05", "film's_strain_energy_eV": 0.14, "film's_bonds_changed": "none", "film's_atoms_within_4_Å_of_that_centre": "H -1.64 -1.13 0.41; H 0.92 -1.90 -0.17; H 0.87 1.91 0.29; H -1.74 0.61 -1.21; H 2.30 0.94 -0.09; H -1.23 1.41 1.67; C 1.83 1.93 -0.20; H 1.15 1.40 2.20; H 1.65 2.06 -1.28; C -1.78 0.57 -2.30; C -2.01 -2.13 0.61; H -1.01 1.25 -2.69; H -1.51 -2.50 1.51; H -0.04 -1.46 -2.98; H -0.63 3.30 -0.39; Si -0.81 2.79 2.03; Si 1.41 -3.28 -0.38; Si -1.49 -1.10 -3.10; H -3.65 -0.04 -0.61; C 0.96 2.36 2.69; H 2.07 -2.20 -2.30; H 3.24 0.32 2.08; Si -1.77 -3.36 -0.77; H -2.75 0.97 -2.62; H 1.36 -3.15 2.03; C -1.14 3.80 0.44"}}, "barrier_to_diffusion_eV": {"r²SCAN+rVV10": 0.49, "rev-vdW-DF2": 0.58, "PBE0-D3(BJ)": 0.48, "r²SCAN": 0.5}, "the_step_across_that_top_in_r²SCAN+rVV10": {"gas's_move_Å": 7.2, "film's_largest_move_Å": 0.1, "smallest_ring_found_that_the_gas_passes_through": "Si₁₃C₁₃", "top_above_the_minima_on_its_two_sides,_at_the_relaxations'_settings_eV": [0.47, 0.49]}}, "cell 4": {"search": "The potential tried 72 windows and relaxed 15 hops among 15 sites, in 8,341 force calls. The path repeats after 11.3 Å. DFT was run at 1 of its 5 tops, and at 0 of rival paths.", "highest_top": {"energy_above_the_free_gas_eV": {"r²SCAN+rVV10": 0.9, "rev-vdW-DF2": 1.04, "PBE0-D3(BJ)": 0.94, "r²SCAN": 1.0}, "r²SCAN+rVV10": {"it_is": "a converged saddle", "zero-point_energy_above_the_free_gas's_eV": 0.03, "gas's_wavenumbers_per_cm": [160, 330], "nearest_contacts_Å": "Ne···H 2.05, Ne···H 2.12, Ne···H 2.16, Ne···H 2.24, Ne···H 2.37, Ne···C 2.46", "gas's_Bader_charge": -0.06, "from_its_centre_to_the_untouched_film's_nearest_atom_Å": 1.67, "film's_largest_move_Å": "H 0.51", "film's_strain_energy_eV": 0.31, "film's_bonds_changed": "none", "film's_atoms_within_4_Å_of_that_centre": "H 0.54 1.96 -0.22; H 0.07 1.18 -1.76; H 1.19 -1.71 0.56; H 1.39 -1.05 -1.41; H -1.61 1.15 1.30; C 0.14 2.13 -1.22; H -1.31 -1.24 -1.88; Si -0.05 -2.45 0.91; C -1.72 -1.66 1.27; H -0.88 2.50 -1.10; Si -1.90 -0.01 2.18; H 2.13 -0.07 2.00; C 1.74 -1.91 -1.99; H 1.95 0.86 -2.55; C -1.02 -1.90 -2.71; H -3.56 -0.58 -0.33; H -0.52 -1.29 -3.47; C 2.24 -0.60 2.95; Si 0.26 -3.13 -2.08; C -0.81 -0.02 3.71; H 2.98 2.24 -0.75; Si -3.30 -1.88 0.33; H -0.65 3.45 1.51; C -0.24 -3.83 -0.33; Si 0.64 -1.33 3.56; C 0.15 -2.95 2.69"}}, "barrier_to_diffusion_eV": {"r²SCAN+rVV10": 1.04, "rev-vdW-DF2": 1.17, "PBE0-D3(BJ)": 1.04, "r²SCAN": 1.06}, "the_step_across_that_top_in_r²SCAN+rVV10": {"gas's_move_Å": 4.6, "film's_largest_move_Å": 1.7, "smallest_ring_found_that_the_gas_passes_through": "Si₉C₉", "top_above_the_minima_on_its_two_sides,_at_the_relaxations'_settings_eV": [0.96, 0.75]}}, "cell 5": {"search": "The potential tried 71 windows and relaxed 21 hops among 21 sites, in 7,749 force calls. The path repeats after 11.1 Å. DFT was run at 2 of its 7 tops, and at 0 of rival paths.", "highest_top": {"energy_above_the_free_gas_eV": {"r²SCAN+rVV10": 0.46, "rev-vdW-DF2": 0.61, "PBE0-D3(BJ)": 0.51, "r²SCAN": 0.56}, "r²SCAN+rVV10": {"it_is": "a converged saddle", "zero-point_energy_above_the_free_gas's_eV": 0.03, "gas's_wavenumbers_per_cm": [200, 260], "nearest_contacts_Å": "Ne···H 1.93, Ne···H 1.95, Ne···H 2.19, Ne···H 2.34, Ne···C 2.68, Ne···C 2.72", "gas's_Bader_charge": -0.04, "from_its_centre_to_the_untouched_film's_nearest_atom_Å": 1.71, "film's_largest_move_Å": "H 0.25", "film's_strain_energy_eV": 0.13, "film's_bonds_changed": "none", "film's_atoms_within_4_Å_of_that_centre": "H -1.81 -0.30 0.57; H 0.88 -0.52 1.66; H 0.30 0.62 -2.07; H 2.32 -0.20 -0.27; C 2.50 0.86 -0.45; C -2.64 -0.67 -0.02; H 1.16 1.79 1.74; H 1.84 -2.18 -0.53; Si 1.65 1.23 -2.05; C 0.95 -0.76 2.72; H -0.44 2.95 0.55; H -1.65 -0.09 -2.59; H -1.02 2.14 2.14; Si 2.51 1.68 1.17; H 0.36 -1.66 2.84; Si -2.51 -1.07 -1.89; H -1.91 -1.35 2.69; Si 0.16 0.59 3.79; C -0.59 2.20 3.15; H -0.75 1.13 -3.64; H 0.39 3.25 -2.16; C 1.46 3.08 -1.95; H -3.36 1.84 -0.85; H 0.70 -3.79 0.86; C -0.05 3.95 0.33"}}, "barrier_to_diffusion_eV": {"r²SCAN+rVV10": 0.56, "rev-vdW-DF2": 0.63, "PBE0-D3(BJ)": 0.52, "r²SCAN": 0.55}, "the_step_across_that_top_in_r²SCAN+rVV10": {"gas's_move_Å": 3.2, "film's_largest_move_Å": 0.2, "smallest_ring_found_that_the_gas_passes_through": "our search found none, but can miss a large one", "top_above_the_minima_on_its_two_sides,_at_the_relaxations'_settings_eV": [0.24, 0.38]}}}, "run_times": ["r²SCAN+rVV10 relaxation and vibrations of the free gas, in VASP (1 atoms): 50 s on 16 vCPUs (AMD EPYC).", "single points in r²SCAN+rVV10, then rev-vdW-DF2, then r²SCAN, then PBE0-D3(BJ), in VASP, 16 runs (1 to 145 atoms): 209 to 1,477 s each on 16 vCPUs (AMD EPYC, Intel Xeon).", "r²SCAN+rVV10 relaxation of the film alone, in VASP, 7 runs (144 atoms): 176 to 393 s each on 16 vCPUs (AMD EPYC, Intel Xeon).", "the search for sites and paths with the learned potential PET-MAD-S 1.6, 5 runs (145 atoms): 1,116 to 2,571 s each on 16 vCPUs (Intel Xeon).", "r²SCAN+rVV10 relaxation of the gas at a site, in VASP, 20 runs (145 atoms): 111 to 275 s each on 16 vCPUs (AMD EPYC, Intel Xeon).", "r²SCAN+rVV10 search for the saddle at a top, in VASP, 9 runs (145 atoms): 240 to 455 s each on 16 vCPUs (AMD EPYC).", "r²SCAN+rVV10 relaxations from both sides of the highest top, in VASP, 5 runs (145 atoms): 735 to 1,599 s each on 16 vCPUs (AMD EPYC, Intel Xeon).", "single points in r²SCAN+rVV10, in VASP, 10 runs (144 atoms): 188 to 322 s each on 16 vCPUs (AMD EPYC, Intel Xeon).", "r²SCAN+rVV10 vibrations of the gas in the held film, in VASP, 10 runs (145 atoms): 219 to 542 s each on 16 vCPUs (AMD EPYC, Intel Xeon)."]}